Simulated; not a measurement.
{"formula": "BaLaGe", "space_group": "Cmcm", "property": "relaxed structure and formation energy", "method": {"name": "r²SCAN", "program": "dft", "known_error": "On alloys and other crystals with few anions or none in our tests, it missed measured formation enthalpies by 0.05 eV per atom and volumes by 1.5% on average. Its competing phases and elements may have used any of our builds. Put on one zero, their energies agreed within 0.13 meV per atom in nine of ten, but about one magnetic run in fifty ended in another state."}, "notes": ["A learned potential took the relaxation's first steps, and DFT finished it. No distortion of lower symmetry was looked for, except any that an order of spins or orbitals brings, so the crystal may be unstable against one.", "The hull is built from a list of measured and predicted phases of these elements, in the same method. Most of those were relaxed by a learned potential and then loosely by DFT, which in a few left the potential's cell as it was.", "The formation energy is relative to bcc Ba, double hcp La and diamond Ge.", "Our list of phases has no other structure of this formula, so none was compared.", "r²SCAN can give a metal moments that are too large, or that the real one lacks, and can choose the wrong order."], "caution": "Some of these results are doubtful; see the notes after them.", "structure": {"cell": {"a": 4.499, "b": 13.405, "c": 7.364}, "sites": [["Ba", "4c", 0, 0.2844, 0.25], ["La", "4a", 0, 0, 0], ["Ge", "4c", 0, 0.5947, 0.25]], "relaxed_in": "r²SCAN", "before_relaxation": {"source": "a calculated one from the Alexandria database", "space_group": "Cmcm", "cell": {"a": 4.5, "b": 13.517, "c": 7.292}, "sites": [["Ba", "4c", 0, 0.2857, 0.25], ["La", "4a", 0, 0, 0], ["Ge", "4c", 0, 0.5951, 0.25]]}}, "values": {"formation_energy_eV_per_atom": -0.633, "energy_above_hull_meV_per_atom": 95, "cohesive_energy_eV_per_atom": 3.92, "band_gap_eV": 0.0, "states_at_fermi_level_per_eV_per_atom": 0.09, "unenhanced_sommerfeld_coefficient_mJ_per_K2_per_mol_of_atoms": 0.22, "density_g_per_cm3": 5.22, "volume_Å3_per_atom": 37.01, "magnetic_order": "antiferromagnetic", "kind_of_order_is_decided_in_this_method": true, "net_moment_μB_per_formula_unit": 0.0, "dimensions_of_bonding": 3, "is_polar": false, "nearest_neighbours_Å": {"La–Ge": 3.17, "Ba–Ge": 3.4}, "neighbours": {"Ba": "5 Ge (2 at 3.40, 2 at 4.02 and 1 at 4.16 Å, the nearest two 83° apart), 6 La (4 at 4.10 and 2 at 4.23 Å) and 6 Ba (4 at 4.41 and 2 at 4.50 Å)", "La": "4 Ge at 3.17 Å, 2 La at 3.68 Å and 4 Ba at 4.10 Å", "Ge": "4 La at 3.17 Å and 5 Ba (2 at 3.40, 2 at 4.02 and 1 at 4.16 Å)"}, "lowest_mixture_of_other_formulas": [{"formula": "La4Ge3", "space_group": "I-43d", "share_of_atoms": 0.583, "formation_energy_eV_per_atom": -0.974, "structure_is_by_analogy": true}, {"formula": "Ba2Ge", "space_group": "Pnma", "share_of_atoms": 0.25, "formation_energy_eV_per_atom": -0.64, "structure_is_from": "the Materials Project"}, {"formula": "Ba", "share_of_atoms": 0.167}], "energy_above_that_mixture_meV_per_atom": 95}, "notes_on_the_results": {"notes": ["The states at the Fermi level are averaged over about 0.1 eV. Its bands overlap so little that this average may be what gives it most of them, so they and the Sommerfeld coefficient are only rough.", "It has no gap, as the valence and conduction bands overlap, by at least 0.04 eV."]}, "run_times": {"relaxation_and_ground_state": ["The learned potential PET-MAD, first guess at the structure, which DFT may not use (6 atoms): 10 s on 4 vCPUs (Intel Xeon).", "r²SCAN single point, 8 runs (6 atoms): from 16 s (216 k-points, light settings) to 61 s (288 k-points, spin-polarised, light settings) on 4 vCPUs (Intel Xeon), summing to 5.5 min.", "r²SCAN single point, 8 runs (spin-polarised, light settings): from 10 s (12 atoms, 108 k-points) to 66 s (12 atoms, 150 k-points) on 16 vCPUs, summing to 4.7 min.", "r²SCAN relaxation, 6 runs (spin-polarised): from 20 s (6 atoms, 384 k-points, 4 steps) to 88 s (24 atoms, 96 k-points, 2 steps) on 16 vCPUs, summing to 4.5 min.", "r²SCAN single point with band energies, 3 runs (24 atoms, 96 k-points, spin-polarised): from 96 s (bands at 17 k-points) to 2.5 min (bands at 71 k-points) on 16 vCPUs (Intel Xeon), summing to 5.9 min.", "Together these used 4.4 vCPU-hours."]}}